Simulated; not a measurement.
{"formula": "NaZr2AsTe2", "space_group": "R-3m", "property": "plasma frequency and Fermi velocity", "method": {"name": "r²SCAN+rVV10", "program": "The DFT code and BoltzTraP2 26.3.1", "known_error": "In our tests on 28 metals, its plasma frequencies missed the measured ones by 13% in the median and were mostly too high, most of all in the magnets Fe and FeSn, at 1.7 and 2.6 times the measured."}, "notes": ["BoltzTraP2 interpolated the bands from 1128 irreducible k-points. The sums over the Fermi surface are at 300 K, without spin–orbit coupling. The plasma frequency is Drude's, unscreened. All electrons are taken to have one mean free path λ, which isn't calculated. Correlations that make electrons heavier are left out."], "structure": {"cell": {"a": 4.007, "c": 32.237}, "sites": [["Na", "3a", 0, 0, 0], ["Zr", "6c", 0, 0, 0.1235], ["As", "3b", 0, 0, 0.5], ["Te", "6c", 0, 0, 0.2672]], "relaxed_in": "r²SCAN+rVV10", "starting_structure": "a calculated one from the Open Quantum Materials Database"}, "values": {"plasma_frequency_eV": 3.05, "rms_fermi_velocity_1e5_m_per_s": 5.34, "resistivity_times_mean_free_path_1e-16_ohm_m2": 30.3, "lowest_plasma_frequency_eV": 0.92, "highest_plasma_frequency_eV": 3.67, "resistivity_times_mean_free_path_along_best_axis_1e-16_ohm_m2": 20.8, "resistivity_times_mean_free_path_along_worst_axis_1e-16_ohm_m2": 320}, "ground_state": {"method": "r²SCAN+rVV10", "program": "dft", "energy_above_hull_meV_per_atom": 0, "magnetic_order": "none"}, "notes_on_the_results": {"notes": ["The plasma frequency is 3.67 eV in the ab plane and 0.92 along c, with a root mean square of 3.05. On their own k-mesh, these sums have 0.31 states per eV and atom at the Fermi level.", "The resistivity times λ is 20.8 × 10⁻¹⁶ Ω m² in the ab plane and 320 along c, with a harmonic mean of 30.3."]}, "run_times": {"this_property": ["r²SCAN+rVV10 single point with band energies (6 atoms, 392 k-points, bands at 72 k-points): 11 s on 4 vCPUs (AMD EPYC).", "r²SCAN+rVV10 single point with band energies, 6 runs (6 atoms, 392 k-points): from 7 s (bands at 162 k-points) to 20 s (bands at 1,128 k-points) on 16 vCPUs (AMD EPYC), summing to 70 s.", "BoltzTraP2, band interpolation and Boltzmann transport, 4 runs (6 atoms, 3 bands): from 3 s (72 irreducible k-points) to 8 s (1,128 irreducible k-points) on 4 vCPUs (AMD EPYC), summing to 19 s.", "Together these used 21 vCPU-minutes."]}}